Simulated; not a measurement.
{"formula": "RbTi2OSe2", "space_group": "P4/mmm", "property": "band gap", "method": {"name": "HSE06, without phonons or spin–orbit coupling", "program": "dft", "known_error": "In our tests HSE06 left no gap in two magnets that are measured to have one of about 1 eV or more."}, "notes": ["The calculation keeps the crystal's symmetry, so it could miss a gap that needs orbitals or charges to order, or atoms to pair.", "The remaining notes are on the crystal's structure and ground state.", "Without a U, r²SCAN can turn an insulating sulfide or selenide with moments into a metal, as r²SCAN did GaV₄S₈ in our tests, though most such metals had no gap in HSE06 either.", "r²SCAN can give a metal moments that are too large, or that the real one lacks, and can choose the wrong order."], "values": {"band_gap_eV": 0.0, "sizes_of_the_largest_moments_within_atomic_spheres_μB": {"Ti": 0.75}}, "structure": {"cell": {"a": 4.079, "c": 7.702}, "sites": [["Rb", "1a", 0, 0, 0], ["Ti", "2e", 0, 0.5, 0.5], ["O", "1b", 0, 0, 0.5], ["Se", "2h", 0.5, 0.5, 0.2718]], "relaxed_in": "r²SCAN", "starting_structure": "a calculated one, made by putting other elements into a structure from the Materials Project or the Crystallography Open Database and relaxing it with the learned potential PET-OMat"}, "ground_state": {"method": "r²SCAN", "program": "dft", "energy_above_hull_meV_per_atom": 0, "band_gap_eV": 0.0, "magnetic_order": "antiferromagnetic"}, "run_times": {"this_property": ["HSE06 single point with band energies, 2 runs (24 atoms, 36 k-points, bands at 7 k-points, spin-polarised): 73 s to 2.1 min each on 32 vCPUs (Intel Xeon).", "PBEsol+U single point, 2 runs (24 atoms, 8 k-points, spin-polarised): 13 to 16 s each on 4 vCPUs (Intel Xeon).", "PBEsol+U search for the lowest filling of the orbitals (24 atoms, 8 k-points, spin-polarised, light settings): 3.0 min on 4 vCPUs (Intel Xeon).", "Together these used 2.0 vCPU-hours."]}}